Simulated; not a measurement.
{"formula": "KEu(SO4)2·H2O", "space_group": "P2_1/c", "property": "magnetic ordering temperature, exchange couplings and magnons", "method": {"name": "r²SCAN+U (U = 5.4 eV on Eu) linear response, with a classical Monte Carlo", "program": "The DFT code and UppASD 6.0.2", "known_error": "Our tests had too few crystals with such spins to give its error."}, "notes": ["These values belong to the calculated collinear order, which may well not be the real one, and another order would have others.", "The spins are turned slightly, with all the electrons free to relax, and the energy is mapped on E = −Σ J e·e over pairs of unit vectors, so a positive J favours parallel spins.", "The response is on a k-mesh of 36 points, with 612 empty bands and a smearing of 0.05 eV.", "The Curie–Weiss temperature is much rougher than an ordering temperature, and can have the wrong sign where couplings compete.", "With the same couplings, quantum spins S would have mean-field and Curie–Weiss temperatures (S + 1)/S times as large as these classical ones.", "The model leaves out the spins' dipolar energy, which matters where they order at a few kelvin.", "With a U the couplings and magnons may still be too strong. Classical spins order too low, which can hide that in the temperature.", "The remaining notes are on the crystal's structure and ground state.", "r²SCAN puts Eu's filled 4f levels too high, which narrows the gap of a compound of divalent Eu or closes it, and its volume can be 5% too small. It also binds trivalent Eu too weakly, by about 0.6 eV for each Eu atom beyond its usual error, in our test against measurement.", "Beside the open 4f shell of trivalent Ce, Eu or Yb, the gap in r²SCAN usually opens at the 4f levels, and was 4 to 8 times too narrow in our tests on five oxides.", "r²SCAN can choose the wrong magnetic order, or give one to a crystal that really has none."], "caution": "Some of these results are doubtful; see the notes after them.", "structure": {"cell": {"a": 10.355, "b": 8.081, "c": 10.47, "beta": 119.33}, "sites": [["K", "4e", 0.2035, 0.1617, 0.185], ["Eu", "4e", 0.253, 0.6333, 0.0431], ["H", "4e", 0.3221, 0.5159, 0.4823], ["H", "4e", 0.4371, 0.5517, 0.6415], ["S", "4e", 0.0457, 0.6515, 0.1774], ["S", "4e", 0.5002, 0.7117, 0.9073], ["O", "4e", 0.0639, 0.7812, 0.0869], ["O", "4e", 0.0835, 0.715, 0.3232], ["O", "4e", 0.1101, 0.0939, 0.3937], ["O", "4e", 0.1449, 0.5134, 0.1868], ["O", "4e", 0.3348, 0.5761, 0.5681], ["O", "4e", 0.3753, 0.6152, 0.9024], ["O", "4e", 0.4099, 0.102, 0.6324], ["O", "4e", 0.4097, 0.2119, 0.9498], ["O", "4e", 0.4365, 0.6595, 0.2914]], "relaxed_in": "r²SCAN", "starting_structure": "a calculated one from the Materials Project"}, "values": {"curie_temperature_K": null}, "ground_state": {"method": "r²SCAN", "program": "dft", "energy_above_hull_meV_per_atom": 0, "magnetic_order": "ferromagnetic", "kind_of_order_is_decided_in_this_method": false}, "notes_on_the_results": {"notes": ["None of the figures below is given as a value, since its Eu has the moment of the trivalent ion, whose real orbital moment cancels its spin, so that the real crystal may lack the model's spins on Eu.", "In this calculation it is an insulator. Its spins are Eu 6.00 μB, with what they induce around them.", "The chief couplings in meV, each with the first atom's number of such neighbours: Eu–Eu +0.01 (1 at 5.32 Å), +0.02 (2 at 5.56 Å), +0.02 (1 at 6.01 Å), +0.01 (2 at 6.29 Å), −0.02 (2 at 7.07 Å).", "All of one atom's couplings add up to: Eu +0.06 meV. The model fades them out between 7 and 14 Å, and each sum is of the faded ones, though the chief couplings are given whole.", "Cooled in UppASD, the model ends in another collinear order, 0.02 meV per spin below this order. That gain is 45.8% of the cooled state's energy. In that state the Eu–Eu pairs at 5.32 Å that are parallel in this order have a mean cosine of −1.00, and the Eu–Eu pairs at 7.07 Å that are parallel in this order have a mean cosine of −1.00.", "In a classical Monte Carlo (UppASD) the cooled state orders at 0.29 K, against 0.41 K in mean field. That state isn't the collinear order that was calculated. Couplings from small turns may not hold so far from the calculated order, so they suggest only that turning some spins would lower it. The Curie–Weiss temperature is +0.22 K for these classical spins.", "In our tests this response put near neighbours' couplings up to about 4 meV too far in favour of the order that it started from. With couplings as weak as these, that can decide whether the order is stable, and raise its temperature and its magnons' energies and speeds.", "The remaining notes are on the crystal's structure and ground state.", "Its Eu has a moment of about 6 μB, which marks it as trivalent, or nearly so. The real trivalent ion has no moment in its ground state, since its orbital moment, which is left out here, cancels its spin. r²SCAN also puts its one empty majority-spin 4f level at or just above the Fermi level, which closes any real gap or makes it far too narrow.", "The magnetic order is undecided, since the lowest states are too close to rank with confidence."]}, "run_times": {"this_property": ["r²SCAN+U single point (60 atoms, 24 k-points, spin-polarised, light settings): 21 s on 16 vCPUs (AMD EPYC).", "r²SCAN+U single point with exchange couplings (60 atoms, 36 k-points, spin-polarised): 17 min on 32 vCPUs (AMD EPYC).", "UppASD, classical Heisenberg Monte Carlo temperature scan with the model's ground state (4 spins and 122 couplings per cell, supercells of some thousands of spins): 29 s on 16 vCPUs (AMD EPYC).", "Together these used 9.1 vCPU-hours."]}}